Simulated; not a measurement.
{"formula": "CaAu8Al2", "space_group": "C2/m", "property": "relaxed structure and formation energy", "method": {"name": "r²SCAN", "program": "our DFT code", "known_error": "On alloys and other crystals with few anions or none in our tests, it missed measured formation enthalpies by 0.05 eV per atom and volumes by 1.5% on average. Its competing phases and elements may have used any of our builds. Put on one zero, their energies agreed within 0.13 meV per atom in nine of ten, but about one magnetic run in fifty ended in another state."}, "notes": ["A learned potential took the relaxation's first steps, and DFT finished it. No distortion of lower symmetry was looked for, except any that an order of spins or orbitals brings, so the crystal may be unstable against one.", "The values with spin–orbit coupling rest on a further run, with no atom moved. All the others leave it out. In our tests on six compounds, our DFT code and VASP differed by 0.01 eV per atom on average in the coupling's effect on the formation energy.", "The hull is built from a list of measured and predicted phases of these elements, in the same method. Most of those were relaxed by a learned potential and then loosely by DFT, which in a few left the potential's cell as it was.", "In our tests the cohesive energies of 22 transition metals missed by 0.4 eV per atom on average, and a compound carries its elements' errors in proportion.", "The states at the Fermi level are averaged over about 0.1 eV.", "A label such as Au1 counts that element's sites, in the structure's order.", "The formation energy is relative to fcc Ca, fcc Au and fcc Al.", "Our list of phases has no other structure of this formula, so none was compared."], "structure": {"cell": {"a": 14.185, "b": 4.17, "c": 7.682, "beta": 116.83}, "sites": [["Ca", "2a", 0, 0, 0], ["Au", "4i", 0.1003, 0, 0.4742], ["Au", "4i", 0.1862, 0, 0.8945], ["Au", "4i", 0.3303, 0, 0.6922], ["Au", "4i", 0.4603, 0, 0.2699], ["Al", "4i", 0.2792, 0, 0.2912]], "relaxed_in": "r²SCAN", "before_relaxation": {"source": "a calculated one from the Alexandria database", "space_group": "C2/m", "cell": {"a": 14.248, "b": 4.235, "c": 7.699, "beta": 116.46}, "sites": [["Ca", "2a", 0, 0, 0], ["Au", "4i", 0.1004, 0, 0.4744], ["Au", "4i", 0.1863, 0, 0.8972], ["Au", "4i", 0.3317, 0, 0.6969], ["Au", "4i", 0.4593, 0, 0.2702], ["Al", "4i", 0.279, 0, 0.2956]]}}, "values": {"formation_energy_eV_per_atom": -0.392, "energy_above_hull_meV_per_atom": 39, "cohesive_energy_eV_per_atom": 3.72, "band_gap_eV": 0.0, "states_at_fermi_level_per_eV_per_atom": 0.26, "unenhanced_sommerfeld_coefficient_mJ_per_K2_per_mol_of_atoms": 0.61, "density_g_per_cm3": 13.68, "volume_Å3_per_atom": 18.43, "magnetic_order": "none", "formation_energy_with_spin_orbit_eV_per_atom": -0.403, "band_gap_with_spin_orbit_eV": 0.0, "states_at_fermi_level_with_spin_orbit_per_eV_per_atom": 0.27, "dimensions_of_bonding": 3, "is_polar": false, "nearest_neighbours_Å": {"Au–Al": 2.64, "Ca–Au": 3.09}, "neighbours": {"Ca": "12 Au at 3.09 to 3.26 Å and 2 Al at 3.56 Å", "Au1": "2 Al at 2.78 Å, 9 Au at 2.82 to 3.24 Å and 1 Ca at 3.26 Å", "Au2": "3 Al (2 at 2.69 and 1 at 2.72 Å), 6 Au at 2.76 to 3.08 Å and 1 Ca at 3.09 Å", "Au3": "3 Al (2 at 2.64 and 1 at 2.83 Å), 5 Au at 2.84 to 3.08 Å and 2 Ca at 3.25 Å", "Au4": "1 Al at 2.65 Å, 8 Au at 2.81 to 3.24 Å and 2 Ca at 3.16 Å", "Al": "9 Au at 2.64 to 2.83 Å and 1 Ca at 3.56 Å [1 more Au at 3.41 Å]"}, "lowest_mixture_of_other_formulas": [{"formula": "Ca2Au9Al3", "space_group": "C2/c", "share_of_atoms": 0.509, "formation_energy_eV_per_atom": -0.598, "structure_is_from": "Alexandria"}, {"formula": "Au4Al", "space_group": "P2_13", "share_of_atoms": 0.364, "formation_energy_eV_per_atom": -0.212, "structure_is_from": "the Materials Project"}, {"formula": "CaAu6", "space_group": "C2/c", "share_of_atoms": 0.127, "formation_energy_eV_per_atom": -0.388, "structure_is_from": "OQMD"}], "energy_above_that_mixture_meV_per_atom": 39}, "notes_on_the_results": {"notes": ["No lower state came from starting with parallel spins."]}, "run_times": {"relaxation_and_ground_state": ["The learned potential PET-MAD, first guess at the structure, which DFT may not use (11 atoms): 13 s on 4 vCPUs (AMD EPYC).", "Our DFT code, r²SCAN single point, 2 runs (11 atoms): 13 s (48 k-points, spin-polarised) and 21 s (200 k-points, light settings) on 4 vCPUs (AMD EPYC).", "Our DFT code, r²SCAN single point, 3 runs (11 atoms): from 9 s (200 k-points, spin-polarised, light settings) to 16 s (480 k-points) on 16 vCPUs (AMD EPYC), summing to 35 s.", "Our DFT code, r²SCAN relaxation, 2 runs (11 atoms): 16 s (200 k-points, 6 steps) and 26 s (480 k-points, 4 steps) on 16 vCPUs (AMD EPYC).", "Our DFT code, r²SCAN single point with band energies (11 atoms, 225 k-points, bands at 333 k-points): 18 s on 16 vCPUs (AMD EPYC).", "Our DFT code, r²SCAN single point with density of states (11 atoms, 108 k-points, 864-point k-mesh for the density of states): 11 s on 16 vCPUs (AMD EPYC).", "Our DFT code, r²SCAN+SOC single point with density of states (11 atoms, 108 k-points, 864-point k-mesh for the density of states): 48 s on 16 vCPUs (AMD EPYC).", "Together these used 44 vCPU-minutes."]}}